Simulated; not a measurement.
{"formula": "MoFe14Al", "space_group": "Cmmm", "property": "plasma frequency and Fermi velocity", "method": {"name": "r²SCAN", "program": "The DFT code and BoltzTraP2 26.3.1", "known_error": "In our tests on 28 metals, its plasma frequencies missed the measured ones by 13% in the median and were mostly too high, most of all in the magnets Fe and FeSn, at 1.7 and 2.6 times the measured."}, "notes": ["BoltzTraP2 interpolated the bands from 1232 irreducible k-points. The sums over the Fermi surface are at 300 K, without spin–orbit coupling. The plasma frequency is Drude's, unscreened. All electrons are taken to have one mean free path λ, which isn't calculated. Correlations that make electrons heavier are left out.", "These are the figures of the magnetic order that is given, and can change much with that order.", "The remaining notes are on the crystal's structure and ground state.", "r²SCAN puts the magnetic metals Cr, Fe and Co too low in energy beside many of their compounds, so one that has been made can seem unstable, most of all where that element is among its competing phases.", "r²SCAN can give a metal moments that are too large, or that the real one lacks, and can choose the wrong order."], "structure": {"cell": {"a": 5.851, "b": 8.116, "c": 8.123}, "sites": [["Mo", "2a", 0, 0, 0], ["Fe", "2c", 0.5, 0, 0.5], ["Fe", "2d", 0, 0, 0.5], ["Fe", "4e", 0.25, 0.25, 0], ["Fe", "4f", 0.25, 0.25, 0.5], ["Fe", "8n", 0, 0.2535, 0.2496], ["Fe", "8o", 0.2474, 0, 0.2573], ["Al", "2b", 0.5, 0, 0]], "relaxed_in": "r²SCAN", "starting_structure": "a calculated one from the Alexandria database"}, "values": {"plasma_frequency_eV": 3.29, "rms_fermi_velocity_1e5_m_per_s": 3.01, "resistivity_times_mean_free_path_1e-16_ohm_m2": 15.9, "lowest_plasma_frequency_eV": 2.41, "highest_plasma_frequency_eV": 3.7, "resistivity_times_mean_free_path_along_best_axis_1e-16_ohm_m2": 12.6, "resistivity_times_mean_free_path_along_worst_axis_1e-16_ohm_m2": 26.1, "spin_polarisation_of_current_percent": 34}, "ground_state": {"method": "r²SCAN", "program": "dft", "energy_above_hull_meV_per_atom": 51, "magnetic_order": "ferrimagnetic"}, "notes_on_the_results": {"notes": ["The plasma frequency is 3.70 eV along b, 3.61 along a and 2.41 along c, with a root mean square of 3.29.", "The resistivity times λ is 12.6 × 10⁻¹⁶ Ω m² along a, 14.2 along b and 26.1 along c, with a harmonic mean of 15.9.", "The mean plasma frequency is 2.70 eV for the majority spin and 1.89 eV for the minority spin, which add in squares. In these sums the two spins have 0.20 and 0.35 states per eV and atom, with root-mean-square velocities of 4.08 and 2.17 × 10⁵ m/s. With one relaxation time, the current's spin polarisation is 34%, in favour of the majority spin."]}, "run_times": {"this_property": ["r²SCAN single point with band energies, 15 runs (16 atoms, 1,024 k-points, spin-polarised): from 47 s (bands at 246 k-points) to 2.4 min (bands at 160 k-points) on 16 vCPUs, summing to 21 min.", "BoltzTraP2, band interpolation and Boltzmann transport, 4 runs (16 atoms, 27 bands): from 6 s (78 irreducible k-points) to 15 s (1,232 irreducible k-points) on 4 vCPUs (Intel Xeon), summing to 36 s.", "Together these used 5.7 vCPU-hours."]}}